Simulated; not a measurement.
{"material": "amorphous SiO₂/largely crystalline HfO₂ with an oxide layer of 50% In and 50% Zr", "family": "dipole layers between amorphous silica and largely crystalline hafnia", "design": {"dopant": "Zr", "codopant": "In", "share": 50}, "added_cations_1e14_per_cm2": {"In": 3.63, "Zr": 3.63}, "method": "Learned potentials made this structure. NEP89 quenched the two films, and PET-MAD relaxed them, and then, with every mass set to 25 u, melted the middle of the stack at 5000 K, held it at 3200 K for 4.5 ps, cooled it to 1400 K in 9 ps and then to 100 K, and relaxed it. r²SCAN at 500 eV (PAW, Γ point, dipole correction) then relaxed it for up to 12 steps, towards 0.12 eV/Å. Atoms tagged 0 stayed where the potentials put them, and those tagged 2 moved as one body. The undoped stacks' and crystalline oxides' values were calculated beforehand in the DFT code, with the same PAW files. A threshold shift is the vacuum step of a blank, which is the same stack with a layer of HfO₂, less this stack's.", "check_against_measurements": "This method missed its check: for six elements, differences between mean shifts were 0.32 V off, where 0.25 was allowed and predicting no change gives 0.44. That supports a large change's direction, and not its size. The other quantities are unchecked. No measured shift was compared for In. No measured shift was compared for Zr.", "limits": "There is no silicon channel, gate metal or fixed charge, and the layer was put at the interface by hand. The potentials have no explicit long-range electrostatics. PET-MAD's energies favour large dipoles more than r²SCAN's do, so it probably exaggerates differences between layers. The slab's free faces can set its gap. The melt's height is fixed by an assumed volume for each oxide, which the added thickness mostly repeats.", "note": "This is one small glass. Its step scatters from glass to glass by 0.6 to 1.2 V, depending on the layer, so only the mean of many is a prediction. A state's shares are as the DFT code divides it among the atoms, and another division would give other shares.", "zero_of_the_shifts": "The blank only adds HfO₂ to HfO₂, which should shift nothing, yet its vacuum step lies 0.26 ± 0.05 V from that of the stack with no layer, for an unknown cause. So the zero of these shifts is unsure by about that much, and those from the blank were mostly more negative than the measured ones. This layer's mean shift is negative from the blank and positive from the stack with no layer, so the calculation doesn't show which way it moves a threshold.", "threshold_shift_of_all_cells_V": {"mean": -0.121, "standard_error": 0.066, "cells": 128, "mean_from_the_stack_with_no_layer": 0.144}, "r2SCAN": {"vacuum_step_hafnia_less_silica_eV": -1.308, "slab_gap_eV": 3.367, "highest_filled_state_shares": {"O": 0.95, "Si": 0.0, "Hf": 0.04, "Zr": 0.01, "In": 0.0}, "lowest_empty_state_shares": {"O": 0.51, "Si": 0.04, "Hf": 0.01, "Zr": 0.04, "In": 0.39}, "threshold_shift_V": -0.588, "largest_force_left_eV_per_angstrom": 0.054, "dopants": {"In": {"effective_coordination_number": 4.83, "oxygen_bond_angstrom": 2.124, "share_of_its_oxygens_on_Si": 0.28, "share_of_its_oxygens_on_Hf": 0.67}, "Zr": {"effective_coordination_number": 5.84, "oxygen_bond_angstrom": 2.12, "share_of_its_oxygens_on_Si": 0.25, "share_of_its_oxygens_on_Hf": 0.7}}, "Si_O_Si_bridges": 43, "oxygens_on_one_Si": 10, "O_O_bonds": 0}, "structure_from_the_learned_potentials": {"cell_angstrom": [10.5, 10.5, 29.0], "elements": "O O O O Si Si O Si Si Si Si O O Si O O O O Si O O O Si O O O Si Si O Si Si Si Si O O O O Si O O O Si O Si O O O O Si O O O O O O Si Si O Si O O O O O Si O O O O Si O O Hf O O O O O O O O O O O O O O Hf O Hf O Hf O O Hf O O O O O Hf Hf O Hf O O O O O Hf O Hf Hf Hf O Hf O Hf O Hf O O O O O O Hf Hf Hf O Hf O O O Hf Hf Hf O O O O Hf Hf O Zr O In In O Zr O O O O Zr O O O O O Zr In O O O In", "tags": "1110011010111111010010010010010001010111011110111000001101001110101001011121111211222112221122121211212122222221122212121212111222121121211211121111111111111111111111", "positions_angstrom": [[1.082, 5.696, 10.953], [8.888, 3.732, 15.05], [8.332, 3.187, 10.251], [1.158, 9.436, 7.224], [10.282, 9.322, 8.03], [5.428, 4.269, 10.602], [2.121, 2.143, 12.697], [3.871, 9.848, 6.538], [0.925, 2.827, 13.591], [7.702, 5.45, 6.489], [3.95, 0.194, 9.402], [4.348, 7.744, 10.875], [2.832, 6.557, 12.584], [7.617, 9.652, 11.781], [0.529, 0.604, 11.364], [0.062, 3.691, 12.504], [6.388, 6.367, 6.29], [1.104, 8.343, 11.566], [8.786, 3.986, 8.882], [4.925, 8.612, 6.368], [10.246, 4.56, 9.157], [4.45, 1.598, 8.859], [5.206, 7.167, 7.051], [1.614, 2.976, 10.264], [5.641, 7.363, 8.616], [8.546, 9.056, 5.45], [4.085, 7.616, 12.468], [4.771, 2.083, 7.346], [7.656, 3.997, 5.755], [1.212, 4.517, 9.821], [1.164, 9.407, 5.612], [3.706, 4.853, 7.946], [9.131, 0.048, 5.853], [4.75, 4.741, 9.228], [3.899, 6.18, 7.01], [5.879, 2.725, 10.552], [9.299, 10.493, 7.482], [6.779, 10.035, 14.899], [7.478, 0.536, 10.898], [6.451, 8.8, 15.967], [9.624, 7.906, 7.569], [0.088, 9.552, 11.165], [5.305, 3.186, 18.004], [7.308, 2.14, 11.07], [5.242, 9.864, 9.856], [0.422, 7.996, 5.204], [2.906, 0.588, 10.563], [6.961, 8.425, 10.89], [5.599, 8.292, 9.988], [3.931, 3.467, 7.114], [6.352, 2.299, 7.214], [4.395, 0.877, 6.303], [0.125, 0.099, 5.146], [2.744, 9.601, 5.353], [4.978, 3.667, 15.368], [1.8, 1.619, 11.191], [9.46, 7.758, 5.934], [9.192, 9.319, 11.944], [7.792, 2.586, 6.56], [8.871, 6.288, 5.713], [4.679, 4.548, 12.06], [7.482, 2.403, 12.636], [6.691, 5.283, 11.101], [8.246, 1.367, 5.571], [5.94, 5.492, 12.58], [8.867, 2.793, 7.771], [10.494, 1.713, 14.329], [2.251, 5.004, 8.645], [7.91, 5.144, 8.095], [1.273, 6.803, 12.113], [3.472, 9.816, 8.126], [10.4, 9.375, 9.589], [1.836, 2.267, 18.066], [5.769, 5.746, 19.612], [1.493, 9.504, 23.851], [8.773, 7.934, 18.068], [0.974, 7.901, 18.353], [7.208, 2.505, 16.505], [8.378, 5.827, 16.429], [6.735, 6.006, 23.854], [0.215, 2.699, 16.882], [2.936, 4.364, 17.999], [1.807, 7.754, 22.034], [9.55, 9.509, 23.801], [9.547, 6.013, 23.808], [6.239, 8.146, 18.621], [8.546, 2.45, 20.242], [5.588, 0.756, 23.422], [4.338, 4.264, 21.841], [8.18, 6.01, 22.332], [3.704, 9.472, 19.996], [4.698, 7.493, 19.782], [4.337, 0.757, 21.836], [7.063, 4.258, 22.038], [7.46, 6.311, 18.29], [7.062, 0.758, 22.038], [3.242, 5.924, 20.181], [4.293, 6.016, 23.799], [8.474, 6.166, 20.137], [3.564, 8.687, 13.527], [5.591, 4.258, 23.426], [4.567, 0.894, 19.736], [7.061, 7.758, 22.04], [4.493, 4.139, 19.64], [1.81, 0.756, 22.034], [9.59, 0.758, 21.848], [9.549, 2.508, 23.803], [6.736, 9.508, 23.854], [1.808, 4.26, 22.028], [2.925, 9.506, 22.318], [4.294, 9.509, 23.791], [10.023, 0.732, 19.763], [2.3, 7.475, 14.731], [0.345, 0.756, 23.429], [9.589, 4.26, 21.849], [5.587, 7.757, 23.426], [8.163, 10.474, 15.703], [0.346, 4.257, 23.43], [2.84, 8.807, 16.107], [0.343, 7.755, 23.432], [0.983, 0.477, 18.23], [1.492, 6.003, 23.852], [8.418, 9.647, 19.993], [1.492, 2.51, 23.845], [5.942, 5.873, 16.9], [3.184, 2.441, 20.027], [7.198, 2.398, 18.698], [2.928, 6.008, 22.321], [8.178, 9.508, 22.33], [4.295, 2.509, 23.79], [9.723, 4.342, 19.737], [6.736, 2.508, 23.85], [6.992, 5.032, 13.726], [0.485, 9.56, 20.311], [8.18, 2.508, 22.328], [9.997, 7.91, 19.795], [2.927, 2.509, 22.316], [6.127, 0.543, 18.378], [5.808, 2.506, 20.248], [9.59, 7.755, 21.848], [0.495, 2.655, 19.637], [1.794, 6.096, 18.573], [4.877, 1.87, 16.453], [4.337, 7.756, 21.838], [7.638, 9.603, 17.894], [3.849, 6.27, 15.112], [8.672, 3.969, 12.95], [2.369, 9.417, 18.078], [1.504, 3.972, 14.629], [9.245, 1.817, 15.911], [5.579, 0.59, 15.123], [5.477, 6.957, 13.013], [8.755, 0.947, 18.062], [3.57, 0.83, 17.953], [6.919, 4.46, 15.796], [0.612, 6.823, 13.604], [8.004, 4.257, 18.483], [0.532, 6.066, 20.18], [2.94, 2.414, 16.23], [0.154, 4.974, 18.076], [3.093, 4.434, 15.826], [10.289, 5.001, 16.041], [6.998, 9.718, 13.302], [3.589, 7.39, 18.136], [1.605, 6.072, 16.245], [4.822, 7.638, 16.408]]}, "structure_after_r2SCAN": {"cell_angstrom": [10.5, 10.5, 29.0], "elements": "O O O O Si Si O Si Si Si Si O O Si O O O O Si O O O Si O O O Si Si O Si Si Si Si O O O O Si O O O Si O Si O O O O Si O O O O O O Si Si O Si O O O O O Si O O O O Si O O Hf O O O O O O O O O O O O O O Hf O Hf O Hf O O Hf O O O O O Hf Hf O Hf O O O O O Hf O Hf Hf Hf O Hf O Hf O Hf O O O O O O Hf Hf Hf O Hf O O O Hf Hf Hf O O O O Hf Hf O Zr O In In O Zr O O O O Zr O O O O O Zr In O O O In", "tags": "1110011010111111010010010010010001010111011110111000001101001110101001011121111211222112221122121211212122222221122212121212111222121121211211121111111111111111111111", "positions_angstrom": [[1.157, 5.664, 10.963], [9.089, 3.798, 14.901], [8.366, 3.192, 10.26], [1.158, 9.436, 7.224], [10.282, 9.322, 8.03], [5.479, 4.264, 10.57], [2.304, 2.154, 12.631], [3.871, 9.848, 6.538], [1.107, 2.856, 13.506], [7.702, 5.45, 6.489], [4.018, 0.171, 9.382], [4.416, 7.862, 10.817], [2.956, 6.604, 12.512], [7.73, 9.652, 11.717], [0.638, 0.593, 11.362], [0.199, 3.612, 12.38], [6.388, 6.367, 6.29], [1.203, 8.334, 11.499], [8.786, 3.986, 8.882], [4.925, 8.612, 6.368], [10.255, 4.537, 9.187], [4.45, 1.598, 8.859], [5.206, 7.167, 7.051], [1.69, 2.934, 10.201], [5.641, 7.363, 8.616], [8.546, 9.056, 5.45], [4.201, 7.67, 12.399], [4.771, 2.083, 7.346], [7.656, 3.997, 5.755], [1.238, 4.483, 9.823], [1.164, 9.407, 5.612], [3.706, 4.853, 7.946], [9.131, 0.048, 5.853], [4.754, 4.722, 9.218], [3.899, 6.18, 7.01], [5.927, 2.715, 10.542], [9.299, 10.493, 7.482], [6.975, 10.114, 14.805], [7.58, 0.539, 10.848], [6.66, 8.893, 15.88], [9.624, 7.906, 7.569], [0.186, 9.55, 11.145], [5.525, 3.264, 17.87], [7.352, 2.126, 11.065], [5.381, 9.904, 9.73], [0.422, 7.996, 5.204], [3.007, 0.531, 10.578], [7.066, 8.438, 10.819], [5.692, 8.336, 9.935], [3.931, 3.467, 7.114], [6.352, 2.299, 7.214], [4.395, 0.877, 6.303], [0.125, 0.099, 5.146], [2.744, 9.601, 5.353], [5.198, 3.804, 15.233], [1.912, 1.598, 11.156], [9.46, 7.758, 5.934], [9.296, 9.312, 11.927], [7.792, 2.586, 6.56], [8.871, 6.288, 5.713], [4.801, 4.571, 12.055], [7.572, 2.39, 12.625], [6.747, 5.309, 10.964], [8.246, 1.367, 5.571], [6.08, 5.544, 12.474], [8.867, 2.793, 7.771], [10.722, 1.734, 14.278], [2.251, 5.004, 8.645], [7.91, 5.144, 8.095], [1.383, 6.808, 12.078], [3.472, 9.816, 8.126], [10.427, 9.398, 9.58], [2.073, 2.399, 17.92], [6.026, 5.854, 19.444], [1.762, 9.631, 23.694], [9.024, 8.056, 17.905], [1.224, 8.011, 18.202], [7.408, 2.603, 16.372], [8.616, 5.928, 16.263], [7.005, 6.133, 23.696], [0.422, 2.849, 16.757], [3.178, 4.485, 17.839], [2.077, 7.881, 21.877], [9.82, 9.636, 23.644], [9.816, 6.14, 23.651], [6.502, 8.254, 18.499], [8.803, 2.564, 20.087], [5.857, 0.883, 23.265], [4.607, 4.39, 21.684], [8.449, 6.136, 22.174], [3.949, 9.598, 19.838], [4.959, 7.597, 19.633], [4.607, 0.883, 21.678], [7.333, 4.385, 21.881], [7.721, 6.423, 18.125], [7.332, 0.884, 21.88], [3.504, 6.041, 20.031], [4.563, 6.143, 23.642], [8.734, 6.29, 19.97], [3.704, 8.766, 13.433], [5.861, 4.385, 23.268], [4.812, 1.035, 19.586], [7.331, 7.885, 21.883], [4.74, 4.268, 19.489], [2.08, 0.883, 21.876], [9.859, 0.885, 21.69], [9.819, 2.634, 23.645], [7.006, 9.635, 23.696], [2.078, 4.387, 21.871], [3.195, 9.632, 22.16], [4.564, 9.636, 23.633], [10.277, 0.853, 19.609], [2.45, 7.599, 14.661], [0.614, 0.883, 23.271], [9.858, 4.387, 21.691], [5.857, 7.884, 23.269], [8.369, 10.562, 15.575], [0.615, 4.384, 23.272], [3.034, 8.915, 16.006], [0.612, 7.882, 23.275], [1.217, 0.612, 18.059], [1.761, 6.13, 23.695], [8.687, 9.767, 19.84], [1.762, 2.637, 23.688], [6.183, 5.978, 16.757], [3.429, 2.573, 19.876], [7.437, 2.508, 18.566], [3.198, 6.134, 22.163], [8.447, 9.635, 22.172], [4.564, 2.635, 23.632], [9.968, 4.458, 19.577], [7.006, 2.634, 23.692], [7.194, 5.111, 13.571], [0.748, 9.683, 20.136], [8.449, 2.634, 22.171], [10.252, 8.026, 19.638], [3.196, 2.636, 22.158], [6.383, 0.638, 18.288], [6.059, 2.642, 20.113], [9.86, 7.882, 21.69], [0.747, 2.782, 19.483], [2.038, 6.21, 18.43], [5.089, 2.004, 16.295], [4.606, 7.883, 21.68], [7.871, 9.708, 17.759], [4.042, 6.397, 14.969], [8.814, 3.951, 12.805], [2.606, 9.546, 17.971], [1.672, 4.064, 14.477], [9.455, 1.906, 15.824], [5.787, 0.679, 15.013], [5.613, 7.01, 12.888], [8.998, 1.067, 17.909], [3.815, 0.969, 17.798], [7.149, 4.562, 15.655], [0.744, 6.859, 13.576], [8.243, 4.362, 18.328], [0.796, 6.18, 20.041], [3.146, 2.547, 16.065], [0.367, 5.128, 17.924], [3.294, 4.548, 15.663], [10.515, 5.085, 15.872], [7.109, 9.728, 13.225], [3.844, 7.491, 17.998], [1.839, 6.158, 16.121], [5.034, 7.717, 16.262]]}, "run_times": ["melt and quench of 2 cells with the learned potential PET-MAD, 64 runs (166 atoms): 2,356 to 4,833 s each on 4 vCPUs (AMD EPYC, Intel Xeon).", "r²SCAN relaxation, 128 runs (166 atoms): 92 to 1,070 s each on 16 vCPUs (AMD EPYC, Intel Xeon).", "HSE06 single point, 4 runs (166 atoms): 469 to 972 s each on 16 vCPUs (AMD EPYC, Intel Xeon)."]}